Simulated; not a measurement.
{"formula": "OsSe2Br12", "space_group": "C2/m", "property": "orbital make-up of the electronic states", "method": {"name": "r²SCAN+rVV10, with Löwdin's projections of the states", "program": "our DFT code", "known_error": "In our tests on 61 crystals, our DFT code and VASP agreed within 0.05 eV on a centre and 1 point on a share nine times in ten, but another choice of orbitals often changes a share by 10 to 60% of itself, and typically moves a centre by 0.1 eV, or by 0.3 for an early metal's d and 0.7 for a metal's p."}, "notes": ["Our DFT code projects the states on free atoms' orbitals, made orthogonal by Löwdin's method, and our own script averages over energy, so counts and shares are approximate.", "A shell's centre is the mean energy of the middle 80% of its filled states, over all its element's atoms, and its marks are the means around their 10% and 90% points. Its count includes its share of the bonds, so a formally empty shell has one too.", "Energies are from the valence-band top, and states are counted down to −12 eV, or −17 for Se 4p and Br 4p. A shell may have gaps between its marks, so its centre is a mean and needn't be a level. Weight in a distant band can pull a mark far out, and the centre too.", "The shares of the highest filled and the lowest empty state are means over any states that are degenerate with them. Those within 0.3 eV can differ, since a flatter band nearby can outweigh that state.", "The rest of the states lies in shells that aren't named, such as most elements' outer s, or in no orbital, as between the atoms. Most metals' empty p shells aren't projected on, so their neighbours' counts and shares take in part of that weight.", "These states are calculated without spin–orbit coupling, which would split Br 4p, Os 5d and Se 4p.", "The remaining notes are on the crystal's structure and ground state.", "Without a U, the gap in r²SCAN+rVV10 of a compound with moments on an open d shell can be several times too narrow.", "The magnetic orders were compared without spin–orbit coupling, which is strong on Os, and can change which is lowest.", "r²SCAN+rVV10 can choose the wrong magnetic order, or give one to a crystal that really has none."], "values": {"filled_shells": {"Os 5d": {"electrons_per_atom": 6.3, "centre_eV": -3.24, "lower_mark_eV": -5.0, "upper_mark_eV": -0.3}, "Se 4p": {"electrons_per_atom": 3.2, "centre_eV": null, "lower_mark_eV": null, "upper_mark_eV": -4.2}, "Br 4p": {"electrons_per_atom": 5.2, "centre_eV": -2.74, "lower_mark_eV": -5.5, "upper_mark_eV": -1.4}}, "shares_within_0.3_eV_of_the_valence_band_top_percent": {"Os 5d": 56, "Br 4p": 38, "Se 4p": 2, "the rest": 3}, "shares_within_0.3_eV_of_the_conduction_band_bottom_percent": {"Os 5d": 63, "Br 4p": 32, "Se 4p": 4, "the rest": 2}, "shares_of_the_highest_filled_state_percent": {"Os 5d": 53, "Br 4p": 42, "Se 4p": 1, "the rest": 4}, "shares_of_the_lowest_empty_state_percent": {"Os 5d": 63, "Br 4p": 30, "Se 4p": 5, "the rest": 2}}, "structure": {"cell": {"a": 14.012, "b": 11.118, "c": 6.427, "beta": 114.08}, "sites": [["Os", "2a", 0, 0, 0], ["Se", "4i", 0.2837, 0, 0.2804], ["Br", "4i", 0.1213, 0, 0.8074], ["Br", "4i", 0.3597, 0, 0.6851], ["Br", "8j", 0.1095, 0.1572, 0.2643], ["Br", "8j", 0.1246, 0.3373, 0.7915]], "relaxed_in": "r²SCAN+rVV10", "starting_structure": "a calculated one from the Materials Project"}, "ground_state": {"method": "r²SCAN+rVV10", "program": "our DFT code", "energy_above_hull_meV_per_atom": 2, "magnetic_order": "antiferromagnetic"}, "notes_on_the_results": {"notes": ["Part of Se 4p lies far down, among the s bands, which pull its lower mark down to −11.9 eV, and can pull its centre too, which comes out at −6.19 eV, so neither is given as a value."]}, "run_times": {"this_property": ["Our DFT code, r²SCAN+rVV10 single point with density of states (30 atoms, 48 k-points, 245-point k-mesh for the density of states, spin-polarised): 3.4 min on 16 vCPUs (AMD EPYC)."]}}